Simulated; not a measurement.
{"formula": "Sr2Pt2Ge", "space_group": "C2/c", "property": "band gap", "method": {"name": "HSE06, without phonons or spin–orbit coupling", "program": "dft", "known_error": "In our tests HSE06 closed several narrow gaps, of up to 0.3 eV, and an optical one of 0.75 eV. A zero can also be false where the real crystal has a lower symmetry."}, "caution": "The crystal's structure or ground state is in some doubt; see the notes after the results.", "values": {"band_gap_eV": 0.0, "band_gap_with_spin_orbit_eV": null}, "structure": {"cell": {"a": 9.858, "b": 5.913, "c": 8.208, "beta": 101.79}, "sites": [["Sr", "8f", 0.1524, 0.1281, 0.1519], ["Pt", "8f", 0.126, 0.3701, 0.5013], ["Ge", "4e", 0, 0.6046, 0.25]], "relaxed_in": "r²SCAN", "starting_structure": "a calculated one, made by putting other elements into a structure from the Materials Project or the Crystallography Open Database and relaxing it with the learned potential PET-OMat"}, "ground_state": {"method": "r²SCAN", "program": "dft", "energy_above_hull_meV_per_atom": 31, "band_gap_eV": 0.0, "band_gap_with_spin_orbit_eV": 0.0, "magnetic_order": "none"}, "notes_on_the_results": {"notes": ["HSE06 with spin–orbit coupling wasn't run, since so plain a metal would have no gap with it either.", "The remaining notes are on the crystal's structure and ground state.", "Another structure of this formula, one built by analogy with a form of Ca₂Pd₂Ge, in space group Fdd2, lies 13 meV per atom below the crystal."]}, "run_times": {"this_property": ["HSE06 single point with band energies (10 atoms, 75 k-points, bands at 14 k-points): 41 s on 16 vCPUs (Intel Xeon)."]}}